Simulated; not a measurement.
{"formula": "LaAuS2", "space_group": "Pbcm", "property": "effective masses", "method": {"name": "r²SCAN without spin–orbit coupling or phonons, as the bare bands' conductivity masses, averaged over each edge's carriers at 300 K", "program": "The DFT code and BoltzTraP2 26.3.1", "known_error": "In our tests against HSE06 with spin–orbit coupling, r²SCAN's mean masses were 8% off for the electrons of 12 semiconductors and 13% off for the holes of nine, which were mostly too light."}, "notes": ["A carrier's mass is the harmonic mean over directions.", "The distance to the next band is the least at one k-point, among the states within 0.1 eV of the edge.", "Spin–orbit coupling on its heavy atoms can change the masses markedly.", "Coordinates of k are in the reciprocal axes of the conventional cell.", "The remaining notes are on the crystal's structure and ground state.", "The gap in r²SCAN is typically 20 to 30% too narrow, by our tests."], "caution": "Some of these results are doubtful; see the notes after them.", "structure": {"cell": {"a": 6.344, "b": 7.392, "c": 7.866}, "sites": [["La", "4d", 0.1612, 0.0373, 0.25], ["Au", "4c", 0.4963, 0.25, 0], ["S", "4c", 0.9234, 0.25, 0], ["S", "4d", 0.3947, 0.4047, 0.25]], "relaxed_in": "r²SCAN", "starting_structure": "a calculated one from the Open Quantum Materials Database"}, "values": {"electron_mass_mₑ": 0.52, "electron_masses_by_direction_mₑ": {"along c": 0.29, "along b": 0.51, "along a": 3.5}, "electron_density_of_states_mass_mₑ": 1.8, "effective_density_of_conduction_states_at_300_K_per_cm3": 6.1e+19, "conduction_bottom_at": "Γ", "distance_to_the_next_conduction_band_eV": 0.0, "hole_mass_mₑ": 1.0, "hole_masses_by_direction_mₑ": {"along a": 0.53, "along c": 1.6, "along b": 2.6}, "hole_density_of_states_mass_mₑ": 1.3, "effective_density_of_valence_states_at_300_K_per_cm3": 3.8e+19, "valence_top_at": "zone-boundary point k = (0.5, 0, 0)", "distance_to_the_next_valence_band_eV": 0.18}, "ground_state": {"method": "r²SCAN", "program": "dft", "energy_above_hull_meV_per_atom": 42, "magnetic_order": "none"}, "notes_on_the_results": {"notes": ["With spin–orbit coupling the conduction bottom is at a point near k = (0, 0, 0.46), so the electrons' masses may differ from these.", "The remaining notes are on the crystal's structure and ground state.", "The crystal's relaxation began in space group P2_1/c with 16 atoms in the primitive cell, and ended within 0.03 Å of the higher symmetry of space group Pbcm.", "Another structure of this formula, one from Alexandria in space group Pnnm, lies 28 meV per atom below the crystal."]}, "run_times": {"this_property": ["r²SCAN single point with band energies, 6 runs (16 atoms, 36 k-points): from 11 s (bands at 39 k-points) to 29 s (bands at 320 k-points) on 16 vCPUs (AMD EPYC), summing to 2.1 min.", "r²SCAN single point with band energies (16 atoms, 36 k-points, bands at 1 k-point): 12 s on 4 vCPUs (AMD EPYC).", "BoltzTraP2, band interpolation and Boltzmann transport (16 atoms, 6 bands, 728 irreducible k-points): 14 s on 4 vCPUs (AMD EPYC).", "Together these used 35 vCPU-minutes."]}}